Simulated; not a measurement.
{"material": "amorphous W₅₇Si₃₁Nb₁₂", "nominal_atomic_percent": {"Nb": 12.0, "Si": 31.0, "W": 57.0}, "how_its_cells_were_made": "The learned potential PET-MAD-S 1.6 cooled 6 melts of about 100 atoms (starting temperature 3000 to 3500 K) at 33 to 38 K/ps, with its pressure corrected to DFT's, to 45% of their starting temperature, and then to 300 K in a few ps. VASP, in r²SCAN at one k-point, without spin, then relaxed each glass's atoms and volume at 0 K. So fast a quench leaves more disorder than a real glass has, and the composition may really crystallise or unmix.", "cell": "Number 5 of 6. One cell's values scatter about the glass's.", "atoms_in_the_cell": {"Nb": 12, "Si": 31, "W": 57}, "structure": {"method": "A learned potential's quench, relaxed in r²SCAN by VASP.", "cubic_cell_side_angstrom": 11.56, "positions_angstrom": {"Nb": [[10.14, 1.12, 7.98], [0.38, 10.38, 8.62], [10.27, 11.37, 5.65], [4.5, 7.67, 8.77], [8.39, 6.24, 11.0], [1.35, 8.27, 10.2], [1.66, 6.22, 4.21], [7.78, 4.14, 5.19], [6.01, 2.45, 10.29], [3.99, 4.26, 8.33], [8.8, 3.33, 9.19], [6.17, 10.27, 10.23]], "Si": [[1.61, 3.61, 4.41], [0.07, 3.22, 9.0], [1.55, 9.25, 1.08], [1.05, 5.29, 11.22], [8.25, 5.66, 8.37], [2.4, 8.89, 7.65], [4.27, 6.73, 4.43], [3.77, 1.14, 10.34], [10.45, 9.08, 6.85], [8.3, 8.82, 11.29], [2.06, 5.97, 8.94], [7.92, 3.85, 11.53], [6.93, 6.91, 1.71], [5.08, 3.02, 3.2], [1.75, 1.81, 1.9], [1.31, 11.45, 5.15], [9.83, 2.41, 5.54], [9.52, 3.07, 3.02], [7.51, 0.72, 8.88], [6.94, 8.31, 6.38], [6.07, 0.53, 0.55], [7.48, 10.26, 3.32], [8.19, 6.56, 4.16], [4.14, 10.78, 4.3], [5.42, 10.01, 7.8], [5.84, 7.46, 11.07], [10.93, 6.3, 2.72], [10.97, 7.29, 4.96], [3.95, 3.78, 10.89], [3.21, 2.39, 6.67], [6.39, 3.54, 7.58]], "W": [[6.16, 5.19, 9.69], [6.05, 5.31, 3.53], [1.31, 8.99, 5.43], [3.31, 11.32, 6.6], [3.33, 10.42, 9.36], [9.98, 10.76, 3.04], [5.42, 1.72, 5.43], [3.52, 6.14, 10.96], [3.05, 8.71, 3.2], [5.0, 1.08, 8.16], [5.76, 4.81, 0.84], [5.95, 5.99, 6.75], [10.46, 3.82, 11.39], [8.51, 1.42, 11.06], [1.87, 1.46, 8.69], [6.21, 8.2, 3.86], [10.95, 5.69, 9.31], [7.72, 1.61, 6.6], [10.8, 4.68, 4.66], [5.94, 9.42, 1.43], [10.18, 4.28, 7.13], [1.61, 2.78, 11.21], [10.74, 1.25, 1.33], [3.98, 4.3, 5.12], [0.7, 1.98, 6.38], [8.23, 10.25, 7.45], [6.41, 10.79, 5.59], [3.1, 6.59, 6.61], [9.18, 6.81, 6.51], [8.78, 5.17, 2.06], [1.8, 11.47, 11.41], [3.07, 4.38, 2.16], [4.39, 6.93, 1.87], [3.04, 1.5, 4.06], [11.5, 1.7, 3.8], [11.1, 1.08, 10.4], [8.27, 11.03, 1.1], [4.32, 8.82, 5.84], [10.07, 8.21, 9.32], [8.28, 1.11, 3.98], [1.77, 6.81, 1.46], [3.6, 11.0, 1.86], [5.82, 0.55, 3.03], [7.23, 2.58, 1.96], [4.16, 2.05, 1.07], [9.22, 10.65, 9.88], [10.85, 9.94, 0.22], [8.93, 8.9, 4.77], [8.99, 8.18, 2.05], [1.07, 11.05, 2.71], [7.3, 8.0, 8.95], [0.01, 8.63, 2.97], [0.43, 7.12, 7.28], [10.81, 7.11, 0.35], [1.45, 4.48, 6.96], [3.73, 8.89, 11.55], [0.33, 4.05, 2.04]]}}, "density": {"method": "The volume that VASP's r²SCAN gave after the learned potential's quench.", "known_error": "Against 31 measured amorphous metals it was 3% high on average, and its root-mean-square error in a change was 9%.", "g_per_cm3": 13.4}, "resistivity": {"method": "Calculated by the Kubo–Greenwood formula, in r²SCAN without spin, by our plane-wave PAW DFT code, at 500 eV on a shifted 3×3×3 mesh. The formula's delta function is broadened to a half-width of 0.1 eV at 1/e of its height. The conductivity is averaged over the axes. The structure is VASP's relaxed one, with no thermal motion, so the temperature enters only by the Fermi function. Spin–orbit coupling, localisation beyond the cell, and a real sample's impurities, voids and surfaces are left out.", "known_error": "It narrowly missed our bar on 93 measured amorphous metals with under 40% of Mn, Fe and Co. It was about 10% low on average, and the root-mean-square error of the logarithm was 26% (32% among films), against 53% for one constant. By a split made afterwards, the 71 that are based on transition metals give 21% against 28%, with 83% of clearly different pairs in the right order, where our bar is 85%. All ten that measure over 300 µΩ cm came out at 0.4 to 0.7 of that. Only one of the 93 held nitrogen, and none was a boride or phosphide of an early transition metal.", "cautions": ["Some of these results are doubtful; see the notes after them."], "at_300_k_microohm_cm": 177.0, "at_other_broadenings_microohm_cm": {"0.05 eV": 193.0, "0.2 eV": 165.0, "0.4 eV": 156.0}, "notes_on_the_results": {"cautions": ["In this cell, the program found no broadening at which the conductivity is level at 300 K.", "Among the checked alloys that were calculated at 100 to 200 µΩ cm, one constant did as well as this method (22%), so a small difference from another such alloy may not be real."]}}, "density_of_states": {"method": "Our sums over the same levels, in r²SCAN without spin, by our plane-wave PAW DFT code, each broadened by exp(−x²/s²) with s = 0.15 eV, and counting both spins.", "known_error": "It wasn't checked against measurements. A measured Sommerfeld coefficient is larger than the bare one, by the electrons' coupling to vibrations and spins.", "at_the_fermi_level_per_ev_and_atom": 0.51}, "run_times": ["r²SCAN ground state and Kubo–Greenwood sums in our DFT code (100 atoms): 196 s on 16 vCPUs (AMD EPYC)."]}